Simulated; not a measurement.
{"formula": "Zr4PdGa", "space_group": "P4/mcc", "property": "electric field gradients and quadrupole couplings", "method": {"name": "r²SCAN", "program": "our DFT code", "known_error": "In our tests on 74 crystals, none a known magnet or with a U, 83 quadrupole couplings lay typically 10% from the measured ones, but small ones can be far off, and in four salts with nearly degenerate d orbitals Fe's Mössbauer splittings were mostly 1.6 to 3 times too large."}, "notes": ["The gradients are for atoms at rest. Vzz is the tensor's principal value of largest size. A coupling is the size of eQVzz/h, for the isotope's tabulated quadrupole moment Q (Stone, IAEA, INDC(NDS)-0833, 2021).", "The gradient at Pd is what is left of large parts that cancel. In our repeats of gradients over 0.3 × 10²¹ V/m² that passed our other checks, our DFT code's and VASP's sizes differed by over a quarter at 3 of 36 sites of Pd and 12 of 55 of Pt.", "The gradients are those of the magnetic state, whose order, uneven filling of the orbitals or slight distortion can give a site a gradient or an asymmetry that the structure's symmetry forbids. Where it makes a site's atoms differ, the largest is given. An NQR line leaves out the hyperfine field of that order, which would split it."], "caution": "Some of these results are doubtful; see the notes after them.", "values": {"sites": {"Zr": {"Vzz_1e21_V_per_m2": 5.44, "asymmetry": 0.62, "isotope": "91Zr", "quadrupole_coupling_size_MHz": 23.2, "highest_NQR_line_MHz": 6.52}, "Pd": {"Vzz_1e21_V_per_m2": -5.76, "asymmetry": 0.0, "isotope": "105Pd", "quadrupole_coupling_size_MHz": 91.9, "highest_NQR_line_MHz": 27.6}, "Ga": {"Vzz_1e21_V_per_m2": 7.03, "asymmetry": 0.0, "Vzz_axis": "along c (towards a neighbouring Ga)", "isotope": "69Ga", "quadrupole_coupling_size_MHz": 29.1, "highest_NQR_line_MHz": 14.5}}}, "structure": {"cell": {"a": 6.721, "c": 5.396}, "sites": [["Zr", "8m", 0.1572, 0.3434, 0], ["Pd", "2a", 0, 0, 0.25], ["Ga", "2c", 0.5, 0.5, 0.25]], "relaxed_in": "r²SCAN", "starting_structure": "a guess, made by putting other elements into a known structure and scaling its cell"}, "ground_state": {"method": "r²SCAN", "program": "our DFT code", "energy_above_hull_meV_per_atom": 17, "magnetic_order": "antiferromagnetic", "kind_of_order_is_decided_in_this_method": false}, "notes_on_the_results": {"notes": ["By Löwdin's projections, Ga's p orbital along the axis of Vzz holds 0.74 electrons, and the two across it 0.97 each on average. These counts move charge from anions to cations, so they compare only between sites with like neighbours, and to about 0.03 electron. In our tests such counts followed large changes of a gradient, but not always those of about 10%.", "At Zr and Pd, a coarser mesh of k-points may change the gradient by up to a quarter, or by 0.04 × 10²¹ V/m² where it is small.", "The remaining notes are on the crystal's structure and ground state.", "The magnetic order is undecided, since the lowest states are too close to rank with confidence. DFT often gives a metal weak moments that the real one lacks, so this one's may not be real."]}, "run_times": {"this_property": ["Our DFT code, r²SCAN single point with electric field gradients, 2 runs (24 atoms, spin-polarised): 75 s (180 k-points) and 2.4 min (384 k-points) on 16 vCPUs (Intel Xeon).", "Our DFT code, r²SCAN single point (24 atoms, 180 k-points, spin-polarised): 1.8 min on 16 vCPUs (Intel Xeon).", "Together these used 87 vCPU-minutes."]}}